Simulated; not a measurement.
{"formula": "YMnIrSi2", "space_group": "I-4m2", "property": "orbital make-up of the electronic states", "method": {"name": "r²SCAN, with Löwdin's projections of the states", "program": "our DFT code", "known_error": "In our tests on 61 crystals, our DFT code and VASP agreed within 0.05 eV on a centre and 1 point on a share nine times in ten, but another choice of orbitals often changes a share by 10 to 60% of itself, and typically moves a centre by 0.1 eV, or by 0.3 for an early metal's d and 0.7 for a metal's p."}, "notes": ["Our DFT code projects the states on free atoms' orbitals, made orthogonal by Löwdin's method, and our own script averages over energy, so counts and shares are approximate.", "A shell's centre is the mean energy of the middle 80% of its filled states, over all its element's atoms, and its marks are the means around their 10% and 90% points. Its count includes its share of the bonds, so a formally empty shell has one too.", "Energies are from the Fermi level, and states are counted down to −12 eV, or −17 for Y 4d and Si 3p. A shell may have gaps between its marks, so its centre is a mean and needn't be a level. Weight in a distant band can pull a mark far out, and the centre too.", "Densities of states are of both spins, and are converged to about 5%, except beside narrow peaks and in dips. Those at the Fermi level are averaged over about 0.1 eV, so beside a steep edge they take in its tail.", "The rest of the states lies in shells that aren't named, such as most elements' outer s, or in no orbital, as between the atoms. Most metals' empty p shells aren't projected on, so their neighbours' counts and shares take in part of that weight.", "The d shell of Y is wide enough to take in part of the neighbours' states, so its weight in the filled states and at the Fermi level can be too high.", "These states are calculated without spin–orbit coupling, which would split Ir 5d.", "The remaining notes are on the crystal's structure and ground state.", "r²SCAN can give a metal moments that are too large, or that the real one lacks, and can choose the wrong order."], "structure": {"cell": {"a": 3.969, "c": 10.363}, "sites": [["Y", "2a", 0, 0, 0], ["Mn", "2c", 0, 0.5, 0.25], ["Ir", "2d", 0, 0.5, 0.75], ["Si", "4e", 0, 0, 0.3844]], "relaxed_in": "r²SCAN", "starting_structure": "a calculated one from the Open Quantum Materials Database"}, "values": {"filled_shells": {"Y 4d": {"electrons_per_atom": 2.2, "centre_eV": -2.97, "lower_mark_eV": -8.2, "upper_mark_eV": -0.6}, "Mn 3d": {"electrons_per_atom": 5.7, "centre_eV": -3.03, "lower_mark_eV": -5.1, "upper_mark_eV": -1.1}, "Ir 5d": {"electrons_per_atom": 8.1, "centre_eV": -3.62, "lower_mark_eV": -5.8, "upper_mark_eV": -1.5}, "Si 3p": {"electrons_per_atom": 3.0, "centre_eV": -4.02, "lower_mark_eV": -6.9, "upper_mark_eV": -1.3}}, "states_at_the_fermi_level_per_eV_per_atom": 0.3, "mean_states_per_eV_per_atom_in_ranges_from_the_fermi_level": {"−1.5 to 0 eV": 0.47, "−0.3 to 0 eV": 0.24, "0 to 0.3 eV": 0.35, "0 to 1.5 eV": 0.58}, "shares_at_the_fermi_level_percent": {"Mn 3d": 26, "Y 4d": 24, "Ir 5d": 21, "Si 3p": 19, "the rest": 9}, "states_at_the_fermi_level_per_eV_per_atom_of_its_element": {"Y 4d": 0.37, "Mn 3d": 0.4, "Ir 5d": 0.32, "Si 3p": 0.15}}, "ground_state": {"method": "r²SCAN", "program": "our DFT code", "energy_above_hull_meV_per_atom": 0, "magnetic_order": "antiferromagnetic"}, "notes_on_the_results": {"notes": ["Within 1.5 eV of the Fermi level the density of states, per eV and atom and averaged over about 0.1 eV, is highest (0.88) at +1.30 eV. Within 1.5 eV of the Fermi level it is lowest (0.22) at −0.25 eV."]}, "run_times": {"this_property": ["Our DFT code, r²SCAN single point with density of states (10 atoms, 500 k-points, 2,916-point k-mesh for the density of states, spin-polarised): 1.7 min on 16 vCPUs (AMD EPYC)."]}}